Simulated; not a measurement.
{"defect": "a dangling bond on N, backed by three Ga", "passivant": "Se in place of the N", "place": "1.2 Å into the GaN from interface 2, the N face, (000-1), of GaN under Al₂O₃", "stack": "Al₂O₃ on GaN(0001)", "series": ["one dangling bond's passivants (at H166, a dangling bond on N, backed by three Ga) in a stack of Al₂O₃ on GaN(0001), by the passivant", "Se in place of the N on the dangling bonds in a stack of Al₂O₃ on GaN(0001)", "Se in place of the X (X is the site's own atom), at the dangling bond that H166 leaves in a stack of Al₂O₃ on Al₀.₂₅Ga₀.₇₅N(0001), and in stacks of the same bonding, by the channel's share of Al"], "model": "The clean cell has 285 atoms and is 11.5 × 11.5 Å in the plane. It repeats 13 Å of GaN and 11 Å of amorphous Al₂O₃, with no vacuum. The cell is a periodic stack of 13 Å of GaN(0001), at its own r²SCAN lattice in the plane, and 11 Å of amorphous Al₂O₃, of about 3.2 g/cm³. The channel's two faces have 14 Ga–O, 12 N–Al, 3 N–H and 1 Ga–H bonds. The film has just enough oxygen to close every shell. The learned potentials NEP89 and PET-MAD melted the film and cooled it over about 110 ps, with restraints that kept the faces' chosen bonds, the layers and a small dipole, and hindered its crystallising. It was chosen from several such quenches for a clean gap and a weak field in the channel, in r²SCAN. r²SCAN made and undid 24 defects in it, to let it settle, and relaxed its atoms and its period. A real interface has many local structures, and this is only one model. The disorder of so small a cell leaves a built-in field of about 0.9 V/nm in the film, in HSE06, which shifts its levels with depth. The Al₂O₃ has partly ordered, following the crystal, with its O in five planes, so it is no true glass, though its band edges are taken as the glass's.", "method": "Plane-wave PAW DFT in our DFT code, with waves that fade out about a cutoff of 510 eV and end at 561, the one k-point (¼, ¼, ¼) and 0.01 eV of Gaussian smearing. The meta-GGA r²SCAN and the screened hybrid HSE06 each relaxed all the atoms, at a fixed lattice. The learned potential PET-MAD, which knows no charge, relaxed 11 starts of the bare defect and 17 with the passivant, and proposed their forms. Rough neutral single points, and then the relaxed states' orbitals, suggested which charges could be stable with the Fermi level between about -1.5 and 4.0 eV on HSE06's scale below. No charge past ±4 was tried, nor past ±2 in a cell that differs from the clean one only by an O atom or an added H. r²SCAN relaxed the likeliest forms, and any that were built by rule, with the charge +3, +2, +1, 0 or −1 when bare and +2 or 0 with the passivant. HSE06 relaxed the lowest of them, and further starts. Each charge's lowest state was then solved again with a free spin and a search for lower electronic states. A charge counts only if it stays at the defect, and its periodic images are removed by this study's own solution of Komsa and Pasquarello's model for layered dielectrics. The single points are only of the charges that HSE06 holds. So small a cell can't show a shallow level. A layer's band edges are calculated apart, in the same functional on a k-mesh, and lined up by the potential at its inner atoms. They are the bulk material's, and lack a thin layer's confinement, though a monolayer's are those of the lone sheet. A crystal's have r²SCAN's shift from spin–orbit coupling, which nothing else has, and a glass's lie in the tails of its bands. No energy has vibrations or temperature.", "known_errors": "Against 10 measured activation energies of H₂'s reaction with dangling bonds and of the H's loss, with zero-point terms, HSE06 was 0.35 eV off on average (16% of their size). That missed our marks, but beat predicting no change between like cases. The others' mean misses were: HISS 0.36 eV (17%), r²SCAN 0.39 eV (18%). At the Si and Ge of a channel, its barriers counted from H₂ in the gas were on average 0.33 eV too low (21%), and its energies to free an H atom 0.48 eV too high (18%). Some of the measured barriers count from H₂ dissolved in the oxide, which could move that first error by 0.1 eV (6%) either way. Those are all in Si, SiGe, SiC or SiO₂, and no other material's, passivant's or step's energy was checked. r²SCAN's anharmonic X–H stretches were on average 2.6% from 12 measured ones, some of them on free surfaces. That failed our check, as it did no better between like cases than predicting no change. Against 10 measured levels of dangling bonds at Si and SiC under SiO₂, HSE06 was 0.58 eV off on average (28% of the gap). That failed our check, as it did no better between like cases than predicting no change. On Si its +1/0 levels were on average 0.31 eV too low (28%), and its 0/−1 levels 0.13 eV too high (12%). On SiC those of a C adatom over a second-layer C, which may not be the measured centre, were 2.01 eV too high (62%). On the hollow site, which was tried afterwards, its +1/0 level was 0.43 eV too low (13%), and its 0/−1 level 0.92 eV too high (28%). Against 46 measured levels of main-group defects in bulk crystals, placed in the middle of such stacks' channels, HSE06 gave a value for 43, and was 0.13 eV off on average (7% of the gap). That missed our marks, but beat predicting no change between like cases. Against 24 measured levels of transition metals placed likewise, HSE06 was 0.18 eV off on average (13% of the gap). That passed our check. Against 9 measured levels in insulators, which are less surely assigned, HSE06 gave a value for 7, and was 0.54 eV off on average (8% of the insulator's calculated gap), mostly too low. That missed our marks, but beat predicting no change between like cases. Against 36 measured valence offsets at insulators, HSE06 was 0.73 eV off on average (36% of their size), mostly too low. That missed our marks, but beat predicting no change between like cases. HSE06's isotropic hyperfine couplings were a median of 22% from 9 measured ones. That missed our marks, but beat predicting no change between like cases. This stack's HSE06 barrier for holes from GaN into amorphous Al₂O₃, at its (0001) face, is 0.65 eV (60%) under the median of 5 laboratories' measurements, which span 1.4 eV. This stack's HSE06 barrier for holes from GaN into amorphous Al₂O₃, at its (000-1) face, is 0.56 eV (28%) under one laboratory's measurement. This stack's HSE06 barrier for electrons from GaN into amorphous Al₂O₃, at its (0001) face, is 0.40 eV (18%) under one laboratory's measurement. A 4×4 k-mesh moved r²SCAN's formation energies of seven defects by up to 0.03 eV (about 1%) in a stack on Si that is 12 Å wide, and a Si vacancy's by 0.18 eV (about 5%) in one of 11 Å. The search for forms had one round unless the method says two, and it can miss a lower one, above all in a glass. After one round, a harder search put some charge over 0.1 eV lower in r²SCAN in 18 of 70 random defects, by 0.55 eV on average (19% of those formation energies) and up to 1.3. After two, a third round did so in 8 of 50 others, by 0.47 eV on average (23% of those formation energies) and up to 1.0. A state with fewer than two unpaired electrons had our DFT code's light search for lower electronic states, and its standard one lowered none of 180 such states. In 139 defects, VASP's r²SCAN levels on the same structures differed by 0.02 eV on average (0.8% of the first layer's HSE06 gap). In 73 cases drawn at random, a wider search from another seed found a passivated form over 0.1 eV lower in r²SCAN for 21, by up to 3.44 eV (74% of its binding energy). In 69 cases, VASP's r²SCAN binding energy on the same structures differed by 0.03 eV on average (0.5%).", "notes": ["With the passivant: Other charges were tried only in r²SCAN, which gave none that HSE06 took up. This cell can't show a shallow level."], "conventions": "Edges, levels and orbitals count from each functional's own valence edge of GaN, where that layer comes nearest to the bare defect. A built-in field makes that edge vary with depth, which moves any energy that changes the charge. A binding energy is what it takes to remove the passivant, and a reaction energy is negative where passivation gives energy off. A solid element has its r²SCAN structure, a dense k-mesh, and no spin unless it's Cr, Mn, Fe, Co or Ni. An energy at an edge or at mid-gap has the Fermi level there in GaN, and each defect in its lowest held charge. Atoms keep their numbers in the clean stack, added ones follow those, and z runs across the layers. Each near atom is at its periodic image nearest the defect, so a bond may cross the cell's edge. An IAO charge is an atom's charge in our DFT code's intrinsic atomic orbitals.", "band_edges_eV": {"HSE06": {"GaN": {"valence": 0.0, "conduction": 3.21}, "amorphous Al₂O₃": {"valence": -1.45, "conduction": 3.99}}, "HISS": {"GaN": {"valence": 0.0, "conduction": 4.06}, "amorphous Al₂O₃": {"valence": -1.72, "conduction": 4.79}}, "TASK": {"GaN": {"valence": 0.0, "conduction": 3.11}, "amorphous Al₂O₃": {"valence": -1.28, "conduction": 4.83}}, "r²SCAN": {"GaN": {"valence": 0.0, "conduction": 2.36}, "amorphous Al₂O₃": {"valence": -1.18, "conduction": 3.19}}, "G₀W₀ from HSE06, in the bulk crystal, on HSE06's scale, with no like correction to the defect's levels": {"known_error": "G₀W₀'s edges aren't shown to be better than the hybrids'. It has no vertex terms or vibrations, its gap of Si is 1.41 eV, or 26% over the 1.12 measured at room temperature, and a start from r²SCAN made seven crystals' gaps 6 to 15% narrower.", "GaN": {"valence": -0.8, "conduction": 3.11}}}, "reaction_energy_at_mid-gap_eV": {"exchanging atoms with trigonal Se and N₂ molecules": {"HSE06": -1.31, "HISS": -1.37, "r²SCAN": -1.0}}, "effect on the gap of GaN": {"bare, it has a deep level in the gap; with the passivant, it is neutral across the gap": ["HSE06", "HISS", "r²SCAN"]}, "lowest_held_charges_as_the_Fermi_level_rises_through_that_gap": {"bare": {"HSE06": ["0", "−1"], "HISS": ["0", "−1"], "TASK": ["0", "−1"], "r²SCAN": ["0", "−1"]}, "passivated": {"HSE06": ["0"], "HISS": ["0"], "r²SCAN": ["0"]}}, "charge_transition_levels_eV": {"bare": {"0/−1": {"HSE06": 1.28, "HISS": 1.72, "TASK": 0.7, "r²SCAN": 0.75}}, "passivated": "No deep level was found."}, "agreement_of_the_functionals": {"all_give_the_reaction_with_the_elements_one_sign": true, "all_give_one_effect_on_the_gap": true}, "bare_at_mid-gap_in_HSE06": [{"charge": "−1", "net_spin_moment_mu_B": 0, "atoms": [{"atom": "N1", "bonds_angstrom": {"Ga17": 1.864, "Ga16": 1.866, "Ga28": 1.871}, "bond_angles_degrees": [111.5, 113.4, 113.9], "iao_charge": -0.92, "iao_charge_in_the_clean_stack": -0.82}], "largest_move_of_a_host_atom_angstrom": {"within 5 Å": 0.09, "beyond": 0.06}, "localised_orbitals": [{"eV": 0.74, "spin": "both", "filling": 1.0, "share_on_the_near_atoms": 0.91, "largest_shares": {"N1": 0.63}}], "included_correction_for_periodic_images_eV": 0.11}], "passivated_in_HSE06": [{"charge": "0", "net_spin_moment_mu_B": 0, "atoms": [{"atom": "Se286", "bonds_angstrom": {"Ga17": 2.365, "Ga16": 2.379, "Ga28": 2.386}, "bond_angles_degrees": [94.0, 96.1, 96.2], "iao_charge": -0.07}], "new_bonds_angstrom": {"Ga16–Se286": 2.38, "Ga17–Se286": 2.37, "Ga28–Se286": 2.39}, "largest_move_of_a_host_atom_angstrom": {"within 5 Å": 0.15, "beyond": 0.05}, "included_correction_for_periodic_images_eV": 0.0, "near_atoms_angstrom": {"Se286": [0.0, 0.0, 0.0], "Ga17": [1.98, 0.54, 1.18], "Ga16": [-0.42, -1.96, 1.27], "Ga28": [-1.45, 1.43, 1.25], "O210": [-2.28, -0.7, -1.83], "O190": [0.54, 2.41, -1.9], "O254": [1.64, -1.66, -2.09], "N10": [-3.13, 0.78, 0.6], "N3": [2.23, 2.36, 0.56], "N2": [3.16, -0.82, 0.45], "N15": [-2.25, -2.3, 0.76], "N5": [0.93, -3.14, 0.52], "N13": [-0.88, 3.16, 0.61], "Al259": [-2.28, -2.3, -1.06], "Al223": [2.23, 2.35, -1.33], "Al179": [-3.17, 0.83, -1.3], "Al226": [-0.89, 3.23, -1.27]}}], "charges_tried_and_not_held_with_the_passivant": {"r²SCAN": {"+2": "a hole lay in the stack's own filled states, wholly or in part"}}, "run_times": ["r²SCAN relaxation in our DFT code, 8 runs (284 to 285 atoms): 74 to 431 s each on 16 vCPUs (AMD EPYC).", "search of the defect's forms with the learned potential PET-MAD, 2 runs (284 atoms): 179 to 192 s each on 16 vCPUs (AMD EPYC).", "r²SCAN single point with a search for lower states in our DFT code (285 atoms): 141 s on 16 vCPUs (AMD EPYC).", "r²SCAN rough single points on the proposed forms in our DFT code, 3 runs (284 atoms): 47 to 224 s each on 16 vCPUs (AMD EPYC, Intel Xeon).", "r²SCAN single point with a search for lower states in our DFT code, 2 runs (284 atoms): 13 to 14 s each on one H200.", "HSE06 relaxation in our DFT code (285 atoms): 342 s on 16 vCPUs (AMD EPYC).", "HSE06 single point with a search for lower states in our DFT code (285 atoms): 611 s on 32 vCPUs (AMD EPYC).", "HSE06 relaxation in our DFT code, 3 runs (284 atoms): 20 to 39 s each on one H200.", "HSE06 single point with a search for lower states in our DFT code, 3 runs (284 atoms): 42 to 45 s each on one H200.", "HISS single point with a search for lower states in our DFT code, 2 runs (284 atoms): 64 to 68 s each on one H200.", "HISS single point with a search for lower states in our DFT code (285 atoms): 607 s on 32 vCPUs (AMD EPYC).", "TASK single point with a search for lower states in our DFT code, 3 runs (284 to 285 atoms): 132 to 240 s each on 16 vCPUs (AMD EPYC).", "r²SCAN relaxation in our DFT code, 5 runs (284 atoms): 11 to 26 s each on one H100.", "r²SCAN single point with a search for lower states in our DFT code (284 atoms): 15 s on one H100.", "HSE06 relaxation in our DFT code (284 atoms): 15 s on one H100.", "HSE06 single point with a search for lower states in our DFT code (284 atoms): 46 s on one H100.", "HISS single point with a search for lower states in our DFT code (284 atoms): 78 s on one H100."]}